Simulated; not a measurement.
{"formula": "K3TiOF5", "space_group": "Cm", "property": "electric field gradients and quadrupole couplings", "method": {"name": "r²SCAN", "program": "dft", "known_error": "In our tests on 74 crystals, 83 quadrupole couplings of various elements lay typically 10% from the measured ones, and within 25% four times in five, though small ones can be far off."}, "notes": ["The gradients are for atoms at rest. Vzz is the tensor's principal value of largest size. A coupling is the size of eQVzz/h, for the isotope's tabulated quadrupole moment Q (Stone, IAEA, INDC(NDS)-0833, 2021). A site's number counts its element's sites in the structure's order.", "The remaining notes are on the crystal's structure and ground state.", "In a wide-gap oxide of Ti, V, Nb, Ta, Mo or W, the gap in r²SCAN is typically 0 to 15% below the measured edge of absorption, by our tests."], "caution": "Some of these results are doubtful; see the notes after them.", "structure": {"cell": {"a": 10.462, "b": 6.015, "c": 6.291, "beta": 123.41}, "sites": [["K", "2a", 0, 0, 0], ["K", "2a", 0.2411, 0, 0.7342], ["K", "2a", 0.4848, 0, 0.4758], ["Ti", "2a", 0.7565, 0, 0.2616], ["O", "2a", 0.9383, 0, 0.5236], ["F", "2a", 0.5309, 0, 0.9335], ["F", "4b", 0.1765, 0.2759, 0.3803], ["F", "4b", 0.2889, 0.2732, 0.0779]], "relaxed_in": "r²SCAN", "starting_structure": "a calculated one from the Alexandria database"}, "values": {"sites": {"K1": {"Vzz_1e21_V_per_m2": 1.89, "asymmetry": 0.89, "isotope": "39K", "quadrupole_coupling_size_MHz": 2.76, "highest_NQR_line_MHz": 1.55}, "K2": {"Vzz_1e21_V_per_m2": -1.68, "asymmetry": 0.8, "isotope": "39K", "quadrupole_coupling_size_MHz": 2.45, "highest_NQR_line_MHz": 1.35}, "K3": {"Vzz_1e21_V_per_m2": 1.76, "asymmetry": 0.89, "isotope": "39K", "quadrupole_coupling_size_MHz": 2.57, "highest_NQR_line_MHz": 1.45}, "Ti": {"Vzz_1e21_V_per_m2": -6.89, "asymmetry": 0.05, "Vzz_axis": "towards a neighbouring O", "isotope": "49Ti", "quadrupole_coupling_size_MHz": 41.1, "highest_NQR_line_MHz": 8.81}, "O": {"Vzz_1e21_V_per_m2": -2.68, "asymmetry": 0.26, "isotope": "17O", "quadrupole_coupling_size_MHz": 1.66, "highest_NQR_line_MHz": 0.49}, "F1": {"Vzz_1e21_V_per_m2": 2.8, "asymmetry": 0.39}, "F2": {"Vzz_1e21_V_per_m2": 4.38, "asymmetry": 0.67}, "F3": {"Vzz_1e21_V_per_m2": 4.29, "asymmetry": 0.75}}}, "ground_state": {"method": "r²SCAN", "program": "dft", "energy_above_hull_meV_per_atom": 22, "magnetic_order": "none"}, "notes_on_the_results": {"notes": ["Where the asymmetry is near 1, Vzz's sign and axis say little."]}, "run_times": {"this_property": ["r²SCAN single point with electric field gradients (10 atoms, 6×6×6 k-mesh): 31 s on 4 vCPUs (Intel Xeon)."]}}